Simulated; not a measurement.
{"formula": "FeNiP", "space_group": "I-4m2", "property": "magnetocrystalline anisotropy and orbital moments", "method": {"name": "r²SCAN with spin–orbit coupling, in the projected form, by second variation, summed by tetrahedra", "program": "dft", "known_error": "On 20 ferromagnetic metals in our tests, given their measured structures and orders, it had the measured easy direction for 16 and the anisotropy constant within a factor of two for 10, but another order can reverse its sign. r²SCAN has no unique form for spins that can tilt. On 60 random magnets with small cells, in the DFT code but with smearing, older PAW data and coarser k-meshes, the spin–orbit part in its multicollinear form, which we trust less, differed from the projected form's by a median of 21%, and had the other sign for 6. In the projected form, second variation came within 10% of self-consistent runs for 56 of the 58 of those that had both."}, "notes": ["The remaining notes are on the crystal's structure and ground state.", "r²SCAN puts the magnetic metals Cr, Fe and Co too low in energy beside many of their compounds, so one that has been made can seem unstable, most of all where that element is among its competing phases.", "r²SCAN can give a metal moments that are too large, or that the real one lacks, and can choose the wrong order."], "caution": "The crystal's structure or ground state is in some doubt; see the notes after the results.", "structure": {"cell": {"a": 3.658, "c": 5.421}, "sites": [["Fe", "2a", 0, 0, 0], ["Ni", "2b", 0, 0, 0.5], ["P", "2c", 0, 0.5, 0.25]], "relaxed_in": "r²SCAN", "starting_structure": "a calculated one from the Open Quantum Materials Database"}, "values": {"anisotropy_constant_MJ_per_m3": -0.22, "anisotropy_energy_meV_per_magnetic_atom": -0.05, "easy_plane_at_right_angles_to": "c", "direction_is_clear_of_the_k_point_error": true, "orbital_moments_μB": {"spins along c": {"Fe": 0.033, "Ni": 0.002}, "spins along a": {"Fe": 0.04, "Ni": 0.004}}}, "ground_state": {"method": "r²SCAN", "program": "dft", "energy_above_hull_meV_per_atom": 50, "magnetic_order": "antiferromagnetic"}, "notes_on_the_results": {"notes": ["In the calculated order, spins are parallel out to 3.66 Å, and opposed in all of the Fe–Fe pairs at 3.75 Å and in none at 5.17 Å. The real crystal's pattern can be another.", "Spin–orbit coupling is added to the collinear state by second variation. In r²SCAN the spin moments within atomic spheres are Fe ±2.20, Ni ±0.06 μB.", "The spins lie in the plane at right angles to c. Along c they cost 0.050 meV per magnetic atom more, so K = −0.222 MJ/m³, to within about 0.050 from the k-points and how they are summed.", "In meV per magnetic atom, the energy along a less that along c is made of −0.0345 from spin–orbit coupling in second variation with smearing, +0.0041 from removing the smearing and −0.0198 from the dipolar fields between the atoms (without a sample's shape). Half the change in each element's spin–orbit energy is Fe −0.0687, Ni +0.0331, P +0.0024. That splits what two elements cause together equally between them, and would add up to the first part if second order were exact.", "Orbital moments are means over a site's atoms, projected on orthogonalised (Löwdin) atomic orbitals, in second variation, and positive where parallel to the atom's spin.", "The dipolar part is summed over the spin density of the run without spin–orbit coupling. It leaves out each atom's field on itself, taking an atom to be all the points that lie nearest to it. With touching spheres as the atoms, it would be −0.0204 meV per magnetic atom, in place of −0.0198.", "In its projected form, r²SCAN sees the spin density only along the direction that is being tested, so a tilt of the spins away from that direction has no exchange field.", "The finest k-mesh has 4,000 points. The directions' energies are summed on it by tetrahedra, which have no smearing but converge more slowly with the k-mesh. The density, the spin and orbital moments and the elements' shares have a Gaussian smearing of 0.1 eV. The PAW data and the cutoff, of 561 eV, are the defaults of the DFT code.", "The anisotropy is for 0 K, and includes the dipolar energy. We haven't tested the orbital moments against measurements. The anisotropy belongs to the distorted crystal, and can be quite different in space group F-43m, with which the relaxation began.", "The remaining notes are on the crystal's structure and ground state.", "The crystal's relaxation began in space group F-43m with 3 atoms in the primitive cell, and didn't keep that symmetry.", "The crystal lies 50 meV per atom above another structure of this formula, one built by analogy with a form of FeCoP, in space group Pnma.", "Another structure of this formula, one from the Materials Project in space group P-62m, lies 39 meV per atom below the crystal."]}, "run_times": {"this_property": ["r²SCAN single point (6 atoms, 500 k-points, spin-polarised): 18 s on 4 vCPUs (Intel Xeon).", "NumPy and SciPy, dipolar sum over the spin density: 3 s on 4 vCPUs (Intel Xeon).", "r²SCAN single point with force-theorem magnetic anisotropy, continued from the converged state (6 atoms, 500 k-points, 4,000-point k-mesh for the non-self-consistent bands, spin-polarised): 2.5 min on 4 vCPUs (Intel Xeon).", "Together these used 11 vCPU-minutes."]}}